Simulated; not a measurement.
{"formula": "Sc2Pt2Si3", "space_group": "Cmcm", "property": "relaxed structure and formation energy", "method": {"name": "r²SCAN", "program": "our DFT code", "known_error": "On alloys and other crystals with few anions or none in our tests, it missed measured formation enthalpies by 0.05 eV per atom and volumes by 1.5% on average. Its competing phases and elements may have used any of our builds. Put on one zero, their energies agreed within 0.13 meV per atom in nine of ten, but about one magnetic run in fifty ended in another state."}, "notes": ["A learned potential took the relaxation's first steps, and DFT finished it. No distortion of lower symmetry was looked for, except any that an order of spins or orbitals brings, so the crystal may be unstable against one.", "The values with spin–orbit coupling rest on a further run, with no atom moved. All the others leave it out. In our tests on six compounds, our DFT code and VASP differed by 0.01 eV per atom on average in the coupling's effect on the formation energy.", "The hull is built from a list of measured and predicted phases of these elements, in the same method. Most of those were relaxed by a learned potential and then loosely by DFT, which in a few left the potential's cell as it was.", "In our tests the cohesive energies of 22 transition metals missed by 0.4 eV per atom on average, and a compound carries its elements' errors in proportion.", "The states at the Fermi level are averaged over about 0.1 eV.", "A label such as Sc1 counts that element's sites, in the structure's order.", "The formation energy is relative to hcp Sc (ferromagnetic in r²SCAN, unlike the real metal; the moments lower that metal by about 40 meV per Sc atom), fcc Pt and diamond Si.", "Our list of phases has no other structure of this formula, so none was compared."], "structure": {"cell": {"a": 3.968, "b": 16.996, "c": 6.81}, "sites": [["Sc", "4c", 0, 0.0528, 0.25], ["Sc", "4c", 0, 0.8485, 0.25], ["Pt", "8f", 0, 0.3097, 0.5452], ["Si", "4c", 0, 0.2258, 0.25], ["Si", "8f", 0, 0.4401, 0.0746]], "relaxed_in": "r²SCAN", "before_relaxation": {"source": "a calculated one from the Alexandria database", "space_group": "Cmcm", "cell": {"a": 3.969, "b": 17.118, "c": 6.846}, "sites": [["Sc", "4c", 0, 0.054, 0.25], ["Sc", "4c", 0, 0.8488, 0.25], ["Pt", "8f", 0, 0.3104, 0.5453], ["Si", "4c", 0, 0.2261, 0.25], ["Si", "8f", 0, 0.4405, 0.075]]}}, "values": {"formation_energy_eV_per_atom": -1.016, "energy_above_hull_meV_per_atom": 74, "cohesive_energy_eV_per_atom": 5.79, "band_gap_eV": 0.0, "states_at_fermi_level_per_eV_per_atom": 0.37, "unenhanced_sommerfeld_coefficient_mJ_per_K2_per_mol_of_atoms": 0.88, "density_g_per_cm3": 8.16, "volume_Å3_per_atom": 16.4, "magnetic_order": "none", "formation_energy_with_spin_orbit_eV_per_atom": -1.005, "band_gap_with_spin_orbit_eV": 0.0, "states_at_fermi_level_with_spin_orbit_per_eV_per_atom": 0.37, "dimensions_of_bonding": 3, "is_polar": false, "nearest_neighbours_Å": {"Si–Si": 2.28, "Pt–Si": 2.36, "Sc–Si": 2.79}, "neighbours": {"Sc1": "9 Si (1 at 2.94, 4 at 2.97 and 4 at 3.01 Å), 4 Pt at 3.37 Å and 1 Sc at 3.47 Å", "Sc2": "6 Si (4 at 2.79 and 2 at 2.88 Å), 6 Pt (4 at 2.90 and 2 at 3.03 Å) and 1 Sc at 3.47 Å", "Pt": "4 Si (1 at 2.36, 1 at 2.46 and 2 at 2.50 Å), 3 Pt (1 at 2.79 and 2 at 2.90 Å) and 5 Sc (2 at 2.90, 1 at 3.03 and 2 at 3.37 Å)", "Si1": "6 Pt (2 at 2.46 and 4 at 2.50 Å) and 3 Sc (2 at 2.88 and 1 at 2.94 Å)", "Si2": "2 Si at 2.28 and 2.39 Å, 1 Pt at 2.36 Å and 6 Sc (2 at 2.79, 2 at 2.97 and 2 at 3.01 Å)"}, "lowest_mixture_of_other_formulas": [{"formula": "ScPtSi", "space_group": "Pnma", "share_of_atoms": 0.857, "formation_energy_eV_per_atom": -1.272, "structure_is_from": "the Materials Project"}, {"formula": "Si", "share_of_atoms": 0.143}], "energy_above_that_mixture_meV_per_atom": 74}, "notes_on_the_results": {"notes": ["No lower state came from starting with parallel or opposed spins."]}, "run_times": {"relaxation_and_ground_state": ["The learned potential PET-MAD, first guess at the structure, which DFT may not use (14 atoms): 10 s on 4 vCPUs (Intel Xeon).", "Our DFT code, r²SCAN single point, 4 runs (14 atoms): from 11 s (200 k-points, light settings) to 18 s (48 k-points, spin-polarised) on 4 vCPUs, summing to 59 s.", "Our DFT code, r²SCAN single point, 9 runs: from 8 s (14 atoms, 162 k-points, spin-polarised, light settings) to 35 s (28 atoms, 96 k-points, spin-polarised, light settings) on 16 vCPUs (AMD EPYC), summing to 2.4 min.", "Our DFT code, r²SCAN relaxation (14 atoms, 200 k-points, 6 steps): 15 s on 16 vCPUs (AMD EPYC).", "Our DFT code, r²SCAN single point with band energies (14 atoms, 200 k-points, bands at 186 k-points): 17 s on 16 vCPUs (AMD EPYC).", "Our DFT code, r²SCAN single point with density of states (14 atoms, 135 k-points, 1,080-point k-mesh for the density of states): 12 s on 16 vCPUs (AMD EPYC).", "Our DFT code, r²SCAN+SOC single point with density of states (14 atoms, 135 k-points, 1,080-point k-mesh for the density of states): 44 s on 16 vCPUs (AMD EPYC).", "Together these used 67 vCPU-minutes."]}}